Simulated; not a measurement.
{"formula": "CsNaZnTe2", "space_group": "C2/c", "property": "spin–orbit splittings at the band edges", "method": {"name": "r²SCAN with spin–orbit coupling", "program": "dft", "known_error": "In our tests on 11 semiconductors with no atom heavier than tellurium, r²SCAN's split-off energies were typically 5% under the measured ones (in Carrier and Wei, arXiv:cond-mat/0403409), while its gaps are usually too narrow, and its spin splittings have had only one test against measurement (Sakano et al., arXiv:1205.3005)."}, "notes": ["The bands, and so the gap, were made self-consistent with spin–orbit coupling, with no atom moved.", "The crystal has an inversion, which with time reversal keeps every level twofold, so no band's spins are split.", "The remaining notes are on the crystal's structure and ground state.", "The gap in r²SCAN+rVV10 is typically 20 to 30% too narrow, by our tests.", "With spin–orbit coupling a gap in r²SCAN+rVV10 is usually too narrow, so it needn't be nearer the real one than the gap without."], "values": {"r²SCAN_gap_without_the_coupling_eV": 2.48, "r²SCAN_gap_with_the_coupling_eV": 2.32, "valence_top_at": "Γ", "conduction_bottom_at": "Γ", "valence_spin_splitting_meV": 0, "valence_spin_splitting_coefficient_α_eV_Å": 0, "conduction_spin_splitting_meV": 0, "conduction_spin_splitting_coefficient_α_eV_Å": 0}, "structure": {"cell": {"a": 8.818, "b": 13.281, "c": 7.204, "beta": 121.72}, "sites": [["Cs", "4e", 0, 0.1232, 0.25], ["Na", "4e", 0, 0.7556, 0.25], ["Zn", "4e", 0, 0.5007, 0.25], ["Te", "8f", 0.1835, 0.3918, 0.1237]], "relaxed_in": "r²SCAN+rVV10", "starting_structure": "a calculated one, made by putting other elements into a structure from the Materials Project or the Crystallography Open Database and relaxing it with the learned potential PET-OMat"}, "ground_state": {"method": "r²SCAN+rVV10", "program": "dft", "energy_above_hull_meV_per_atom": 24, "magnetic_order": "none"}, "notes_on_the_results": {"notes": ["Without the coupling, neither edge is a threefold level that lies clear of the other bands, so no split-off energy is given."]}, "run_times": {"this_property": ["r²SCAN single point, 2 runs (10 atoms): 14 s (36 k-points) and 30 s (105 k-points) on 4 vCPUs (Intel Xeon).", "r²SCAN single point with band energies (10 atoms, 36 k-points, bands at 72 k-points): 11 s on 16 vCPUs (Intel Xeon).", "r²SCAN single point with band energies, 2 runs (10 atoms, 36 k-points): 15 s (bands at 10 k-points) and 18 s (bands at 15 k-points) on 4 vCPUs (Intel Xeon).", "r²SCAN+SOC single point with band energies (10 atoms, 36 k-points, with a search for the band edges over many further k-points): 22 s on 16 vCPUs (Intel Xeon).", "Together these used 14 vCPU-minutes."]}}